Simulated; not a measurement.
{"formula": "Cu2PtO4", "space_group": "C2/m", "property": "magnetic moments under pressure", "method": {"name": "r²SCAN, from cells of slightly less and more volume with the shape and atoms relaxed, at 0 K", "program": "dft", "known_error": "In our tests of r²SCAN on three strongly magnetic metals, the net moment's fall with pressure was within 12% of the measured one in two of them, but three times too small in YFe₂, and in 29 crystals whose d ln m/d ln V was 1 or more, another meta-GGA found no magnetic order in half, and typically differed by a factor of two in the rest."}, "notes": ["The values leave out spin–orbit coupling.", "The remaining notes are on the crystal's structure and ground state.", "r²SCAN binds monovalent Cu in oxides too weakly against divalent Cu and the metal, by about 0.1 eV for each Cu atom in our test against measurement. So it makes Cu₂O unstable against CuO and Cu, though the real one is stable.", "Without a U, r²SCAN can turn an insulating oxide or halide with moments into a metal.", "r²SCAN can give a metal moments that are too large, or that the real one lacks, and can choose the wrong order."], "caution": "The crystal's structure or ground state is in some doubt; see the notes after the results.", "values": {"log_moment_slope_with_log_volume": 0.06, "hydrostatic_bulk_modulus_GPa": 101}, "structure": {"cell": {"a": 10.706, "b": 3.228, "c": 4.851, "beta": 112.19}, "sites": [["Cu", "4i", 0.3089, 0, 0.3367], ["Pt", "2a", 0, 0, 0], ["O", "4i", 0.1435, 0, 0.4114], ["O", "4i", 0.4035, 0, 0.0855]], "relaxed_in": "r²SCAN", "starting_structure": "a calculated one from the Alexandria database"}, "ground_state": {"method": "r²SCAN", "program": "dft", "energy_above_hull_meV_per_atom": 105, "magnetic_order": "antiferromagnetic", "kind_of_order_is_decided_in_this_method": false}, "notes_on_the_results": {"notes": ["With 2% less and more volume (steps of 0.02 in ln V), and the shape and atoms relaxed, in the same magnetic order, the pressure changes by +2.08 and −1.97 GPa, which is a bulk modulus of 101 GPa. Each 1% of volume changes a by 0.71%, b by 0.05% and c by 0.12%, and the angles too.", "The integral of the spin density's size, which is 0.29 μB per atom, changes by −0.16% when squeezed and by +0.10% when stretched, so d ln m/d ln V is 0.06.", "The remaining notes are on the crystal's structure and ground state.", "The magnetic order is undecided, since the lowest states are too close to rank with confidence."]}, "run_times": {"this_property": ["r²SCAN relaxation in a fixed cell, 9 runs (14 atoms, 525 k-points, spin-polarised): from 30 s (3 steps) to 53 s (4 steps) on 16 vCPUs, summing to 6.0 min."]}}